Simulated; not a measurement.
{"material": "amorphous Ge₂₄Te₄₀Se₃₆", "nominal_atomic_percent": {"Ge": 24.0, "Se": 36.0, "Te": 40.0}, "how_its_cells_were_made": "A learned potential (a NEP) cooled 6 melts of about 100 atoms (starting temperature 1200 K) at 0.7 K/ps, under 0.3 GPa, and another, PET-MAD, annealed them. VASP, in r²SCAN+rVV10 without spin, then relaxed each glass's atoms and volume at 0 K. The melts were cooled under a load, which was chosen to bring six trial glasses near their measured densities. So fast a quench leaves more disorder than a real glass has, and the composition may really crystallise or unmix.", "cell": "Number 4 of 6. One cell's values scatter about the glass's.", "atoms_in_the_cell": {"Ge": 24, "Se": 36, "Te": 40}, "structure": {"method": "A learned potential's quench, last relaxed in r²SCAN+rVV10 by our DFT code.", "cubic_cell_side_angstrom": 14.822, "positions_angstrom": {"Ge": [[2.18, 3.2, 8.5], [11.63, 5.08, 1.06], [0.74, 4.4, 5.19], [8.87, 9.36, 12.8], [6.2, 7.64, 4.99], [10.69, 0.78, 6.68], [2.56, 3.1, 3.01], [4.84, 12.66, 1.21], [5.99, 11.2, 11.73], [14.67, 9.85, 8.0], [11.42, 10.71, 9.9], [4.59, 12.3, 6.59], [3.3, 11.14, 13.73], [6.11, 2.6, 2.26], [13.29, 2.68, 8.94], [1.52, 10.49, 5.49], [11.65, 2.31, 3.29], [6.46, 13.91, 3.57], [7.26, 6.87, 7.81], [4.83, 0.58, 8.38], [14.49, 6.36, 13.53], [4.1, 7.69, 2.57], [9.21, 5.39, 12.93], [0.47, 3.01, 11.98]], "Se": [[7.13, 12.44, 1.82], [13.07, 3.28, 11.24], [1.63, 5.31, 3.17], [0.3, 11.94, 6.9], [6.47, 8.54, 2.88], [7.0, 4.75, 1.78], [2.22, 4.06, 10.75], [4.19, 14.17, 2.92], [0.97, 2.12, 4.56], [3.53, 10.68, 1.22], [0.51, 4.2, 14.06], [3.52, 14.41, 6.66], [4.47, 2.86, 8.0], [13.29, 5.14, 5.57], [4.55, 13.21, 13.71], [4.64, 2.81, 4.1], [13.25, 3.63, 2.09], [7.78, 1.08, 3.12], [0.69, 10.02, 10.23], [7.4, 5.67, 5.75], [2.0, 5.1, 7.09], [1.23, 8.43, 6.67], [10.35, 3.78, 14.33], [1.07, 11.65, 13.07], [3.76, 10.91, 4.87], [4.25, 14.73, 10.59], [9.63, 3.61, 3.45], [12.5, 1.71, 5.45], [14.05, 6.85, 11.23], [3.99, 6.93, 4.96], [12.41, 6.95, 14.63], [11.29, 1.38, 8.94], [10.4, 5.83, 2.98], [4.28, 9.5, 12.38], [7.01, 9.06, 6.8], [7.57, 11.07, 13.82]], "Te": [[1.42, 7.86, 14.71], [1.48, 7.6, 10.41], [7.23, 4.05, 11.92], [4.71, 5.54, 0.97], [7.04, 12.69, 5.81], [13.2, 12.85, 2.9], [7.4, 0.53, 8.82], [12.18, 9.02, 8.04], [5.88, 6.54, 11.72], [11.43, 9.99, 12.48], [13.59, 8.37, 3.9], [1.01, 0.51, 12.5], [11.37, 0.11, 1.9], [11.36, 8.99, 2.43], [0.45, 10.46, 3.11], [8.32, 1.87, 6.59], [13.2, 12.6, 9.69], [9.59, 9.82, 4.38], [13.23, 5.14, 8.09], [8.29, 13.51, 12.54], [0.53, 1.2, 8.31], [10.08, 12.51, 4.14], [8.3, 0.54, 14.63], [11.84, 14.25, 11.43], [14.59, 10.04, 14.57], [10.55, 6.56, 10.97], [12.36, 12.81, 13.75], [4.44, 10.98, 8.85], [11.1, 13.02, 6.72], [8.43, 7.39, 14.44], [7.62, 9.16, 10.48], [5.32, 1.53, 0.01], [13.79, 0.45, 14.55], [5.01, 6.48, 9.11], [2.52, 1.93, 0.7], [8.95, 11.49, 9.44], [2.71, 12.75, 10.07], [0.59, 14.31, 1.79], [9.26, 1.44, 12.17], [9.47, 5.73, 8.61]]}}, "density": {"method": "The volume that VASP's r²SCAN+rVV10 gave after the learned potential's quench.", "known_error": "It was about 4% under the measured density in 32 chalcogenide glasses and films.", "g_per_cm3": 4.94}, "thermal_conductivity": {"method": "Calculated by the harmonic theory of Allen and Feldman, in r²SCAN+rVV10 without spin, by our plane-wave PAW DFT code. That relaxed the cell's atoms again at its volume, to 0.003 eV/Å, and found its force constants by perturbation theory, at 300 eV and Γ. They were interpolated to 4×4×4 wavevectors, with the long-ranged forces of the Born charges. A mode's diffusivity sums its couplings to the others by the heat flux, and we gave that sum's delta function a Gaussian's standard deviation of 0.33 meV, which is four spacings of the lower half of the modes. The modes have Bose–Einstein statistics, and the structure is frozen at every temperature. Anharmonicity, the long free paths of sound waves, any electrons' heat and a film's interfaces are left out.", "known_error": "It usually reads low, and it failed its check on changes. For about 35 chalcogenide glasses and films at room temperature, it gave a median of about 0.75 of the measured value, and 0.6 to 1.15 for eight in ten. Most bulk selenides read about 0.7, as did Ge₂Sb₂Te₅, the best-measured film, while one laboratory's films and two Te-rich glasses mostly read high. It followed the changes among bulk Ge–Ga–Se glasses, but among like tellurides it did worse than assuming none. Other temperatures are unchecked, and many such glasses soften or crystallise below 600 K.", "at_300_k_w_per_m_k": 0.125, "along_x_y_and_z_at_300_k_w_per_m_k": [0.113, 0.125, 0.135], "by_temperature_w_per_m_k": {"100 K": 0.116, "150 K": 0.121, "200 K": 0.123, "250 K": 0.124, "300 K": 0.125, "400 K": 0.125, "500 K": 0.125, "600 K": 0.126}}, "dielectric_response": {"method": "Perturbation theory in r²SCAN+rVV10 by our DFT code, on one shifted k-point, with the ions' part from the harmonic modes at Γ. One soft mode can dominate that part in a cell.", "known_error": "These weren't checked against measurements, and defect levels in a quenched cell's gap can inflate them. In 99 chalcogenide cells the electronic constant was a median 6% above that of a method in VASP, and the static one 9%. In this cell, the program warned that the k-points may be too few for this response.", "electronic_dielectric_constant": 10.6, "static_dielectric_constant": 19.3, "mean_born_charges_e": {"Ge": 2.42, "Se": -1.43, "Te": -0.16}}, "run_times": ["r²SCAN+rVV10 relaxation, perturbation theory with a field and Allen–Feldman sums in our DFT code (100 atoms): 3,637 s on 16 vCPUs (AMD EPYC)."]}